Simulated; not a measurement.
{"formula": "TaNb6Mo", "space_group": "Cmmm", "property": "orbital make-up of the electronic states", "method": {"name": "r²SCAN, with Löwdin's projections of the states", "program": "our DFT code", "known_error": "In our tests on 61 crystals, our DFT code and VASP agreed within 0.05 eV on a centre and 1 point on a share nine times in ten, but another choice of orbitals often changes a share by 10 to 60% of itself, and typically moves a centre by 0.1 eV, or by 0.3 for an early metal's d and 0.7 for a metal's p."}, "notes": ["Our DFT code projects the states on free atoms' orbitals, made orthogonal by Löwdin's method, and our own script averages over energy, so counts and shares are approximate.", "A shell's centre is the mean energy of the middle 80% of its filled states, over all its element's atoms, and its marks are the means around their 10% and 90% points. Its count includes its share of the bonds, so a formally empty shell has one too.", "Energies are from the Fermi level, and states are counted down to −17 eV. A shell may have gaps between its marks, so its centre is a mean and needn't be a level. Weight in a distant band can pull a mark far out, and the centre too.", "Densities of states are of both spins, and are converged to about 5%, except beside narrow peaks and in dips. Those at the Fermi level are averaged over about 0.1 eV, so beside a steep edge they take in its tail.", "The rest of the states lies in shells that aren't named, such as most elements' outer s, or in no orbital, as between the atoms. Most metals' empty p shells aren't projected on, so their neighbours' counts and shares take in part of that weight.", "These states are calculated without spin–orbit coupling, which would split Ta 5d."], "structure": {"cell": {"a": 6.576, "b": 9.246, "c": 4.651}, "sites": [["Ta", "2a", 0, 0, 0], ["Nb", "4e", 0.25, 0.25, 0], ["Nb", "4h", 0.2588, 0, 0.5], ["Nb", "4j", 0, 0.245, 0.5], ["Mo", "2b", 0.5, 0, 0]], "relaxed_in": "r²SCAN", "starting_structure": "a calculated one from the Alexandria database"}, "values": {"filled_shells": {"Ta 5d": {"electrons_per_atom": 3.9, "centre_eV": -1.72, "lower_mark_eV": -3.4, "upper_mark_eV": -0.3}, "Nb 4d": {"electrons_per_atom": 4.2, "centre_eV": -1.75, "lower_mark_eV": -3.4, "upper_mark_eV": -0.3}, "Mo 4d": {"electrons_per_atom": 5.3, "centre_eV": -1.84, "lower_mark_eV": -3.4, "upper_mark_eV": -0.5}}, "states_at_the_fermi_level_per_eV_per_atom": 1.17, "mean_states_per_eV_per_atom_in_ranges_from_the_fermi_level": {"−1.5 to 0 eV": 1.38, "−0.3 to 0 eV": 1.45, "0 to 0.3 eV": 1.06, "0 to 1.5 eV": 0.6}, "shares_at_the_fermi_level_percent": {"Nb 4d": 66, "Ta 5d": 12, "Mo 4d": 7, "the rest": 14}, "states_at_the_fermi_level_per_eV_per_atom_of_its_element": {"Ta 5d": 1.15, "Nb 4d": 1.03, "Mo 4d": 0.7}}, "ground_state": {"method": "r²SCAN", "program": "our DFT code", "energy_above_hull_meV_per_atom": 25, "magnetic_order": "none"}, "notes_on_the_results": {"notes": ["Within 1.5 eV of the Fermi level the density of states, per eV and atom and averaged over about 0.1 eV, is highest (1.78) at the lower end of that range. Within 1.5 eV of the Fermi level it is lowest (0.36) at +0.90 eV."]}, "run_times": {"this_property": ["Our DFT code, r²SCAN single point with density of states (8 atoms, 392 k-points, 2,016-point k-mesh for the density of states): 19 s on 16 vCPUs (AMD EPYC)."]}}